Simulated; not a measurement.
{"formula": "Li2BaSiSe4", "space_group": "I-42m", "property": "lattice thermal conductivity", "of": {"temperature_K": 300}, "method": {"name": "the phonons' Boltzmann equation with three-phonon, four-phonon and isotope scattering, and wave-like tunnelling between branches, on forces from r²SCAN+rVV10", "program": "The DFT code, phono3py 4.13 and FourPhonon 1.3, with our own scripts for the force constants", "known_error": "In our test of r²SCAN near 300 K on 44 crystals that are bonded in three dimensions, it lay typically 13% above single crystals' measured values and 50% above polycrystals', and one in ten was off by a factor of 2."}, "notes": ["The crystal is taken as perfectly ordered, and any mixing of its elements on one kind of site, as in a solid solution, would usually lower the conductivity, and greatly if their masses differ widely.", "The conductivity is a mean over directions, for the perfect lattice as it is at 0 K, whether or not that survives to this temperature.", "The force constants were fitted to the forces in 140 randomly displaced supercells, with Born charges found by perturbation theory with r²SCAN.", "The strongest bonds set the cubic forces' share, which says little of a loosely held atom.", "The carriers' medians are weighted by the heat that each mode carries, and that of the free path needn't be the product of the other two. These medians follow whichever modes still carry the heat, so more scattering can raise them.", "Branches are counted from the lowest at each wavevector.", "The phonons' mesh has 1,458 wavevectors, and a listed mode's share of the heat is that of all its equivalent wavevectors together. The modes nearest Γ also stand for the longer waves that the mesh misses, so their shares, and those of the lowest frequencies, depend on the mesh.", "Tunnelling between branches is in the conductivity, and is left out of the shares of the heat and of the medians.", "Wavevectors q are in the reciprocal axes of the conventional cell.", "The remaining notes are on the crystal's structure and ground state.", "The gap in r²SCAN+rVV10 is typically 20 to 30% too narrow, by our tests."], "structure": {"cell": {"a": 6.92, "c": 8.296}, "sites": [["Li", "4d", 0, 0.5, 0.25], ["Ba", "2a", 0, 0, 0], ["Si", "2b", 0, 0, 0.5], ["Se", "8i", 0.1905, 0.1905, 0.3426]], "relaxed_in": "r²SCAN+rVV10", "starting_structure": "a calculated one, made by putting other elements into a structure from the Materials Project or the Crystallography Open Database and relaxing it with the learned potential PET-OMat"}, "values": {"conductivity_W_per_m_K": 3.0, "conductivity_by_axis_W_per_m_K": {"a": 3.1, "b": 3.1, "c": 2.7}, "isotopically_pure_conductivity_W_per_m_K": 3.0, "conductivity_in_100_nm_grains_W_per_m_K": 2.1, "conductivity_by_axis_within_one_100_nm_grain_W_per_m_K": {"a": 2.2, "b": 2.2, "c": 1.9}, "frequency_below_which_heat_is_carried_in_100_nm_grains_cm-1": {"50%": 51, "90%": 112}, "percent_of_heat_by_the_lowest_three_branches_in_100_nm_grains": 71, "lattice_thermal_diffusivity_mm2_per_s": 1.9, "isochoric_heat_capacity_MJ_per_m3_K": 1.52, "heat_carriers": {"median_free_path_nm": 29, "median_speed_km_per_s": 2.0, "median_lifetime_ps": 13, "percent_of_heat_capacity_that_carries_half_the_heat": 1.6}, "frequency_below_which_heat_is_carried_cm-1": {"50%": 45, "90%": 94}, "percent_of_heat_by_frequency_cm-1": {"0 to 20": 16, "20 to 40": 25, "40 to 60": 30, "60 to 80": 13, "80 to 100": 5, "100 to 120": 4, "120 to 140": 2, "over 140": 4}, "percent_of_heat_by_branch": {"1": 26, "2": 27, "3": 25, "4": 5, "5": 3, "6": 3, "7 to 24": 11}, "modes_that_carry_the_most_heat": [{"branch": 3, "at": "q = (1/9, 0, 0)", "equivalent_wavevectors": 4, "frequency_cm-1": 22, "speed_km_per_s": 4.0, "lifetime_ps": 37, "percent_of_heat": 2.4}, {"branch": 3, "at": "q = (1/9, 1/9, 1/9)", "equivalent_wavevectors": 8, "frequency_cm-1": 37, "speed_km_per_s": 4.0, "lifetime_ps": 26, "percent_of_heat": 2.4}, {"branch": 3, "at": "q = (1/9, 0, 1/9)", "equivalent_wavevectors": 8, "frequency_cm-1": 27, "speed_km_per_s": 3.9, "lifetime_ps": 25, "percent_of_heat": 2.4}, {"branch": 2, "at": "q = (1/9, 0, 1/9)", "equivalent_wavevectors": 8, "frequency_cm-1": 17, "speed_km_per_s": 2.4, "lifetime_ps": 61, "percent_of_heat": 2.3}, {"branch": 1, "at": "q = (1/9, 0, 0)", "equivalent_wavevectors": 4, "frequency_cm-1": 12, "speed_km_per_s": 2.2, "lifetime_ps": 100, "percent_of_heat": 1.9}, {"branch": 2, "at": "q = (0, 0, 1/9)", "equivalent_wavevectors": 2, "frequency_cm-1": 10, "speed_km_per_s": 2.1, "lifetime_ps": 240, "percent_of_heat": 1.7}, {"branch": 1, "at": "q = (0, 0, 1/9)", "equivalent_wavevectors": 2, "frequency_cm-1": 10, "speed_km_per_s": 2.1, "lifetime_ps": 240, "percent_of_heat": 1.7}, {"branch": 1, "at": "q = (1/9, 0, 1/9)", "equivalent_wavevectors": 8, "frequency_cm-1": 14, "speed_km_per_s": 2.0, "lifetime_ps": 64, "percent_of_heat": 1.7}], "heat_capacity_weighted_anharmonic_linewidth_percent_of_frequency": 2.2, "cubic_forces_at_classical_thermal_displacements_percent_of_harmonic": 18, "four_phonon_percent_of_heat_carrying_phonons_scattering": 7, "tunnelling_percent_of_conductivity": 3}, "ground_state": {"method": "r²SCAN+rVV10", "program": "dft", "energy_above_hull_meV_per_atom": 0, "magnetic_order": "none"}, "notes_on_the_results": {"notes": ["The conductivity would be 8% higher without four-phonon scattering, and 1% lower in the relaxation-time approximation.", "Our own correction for the longest sound waves, which phono3py's mesh samples poorly, gives 9% of the conductivity.", "The grains' walls are taken to scatter every phonon. The conductivity in grains includes 0.09 W/(m K) of tunnelling, which was calculated again with the walls' scattering added to the modes' widths. The values by axis within one grain include tunnelling.", "Tunnelling isn't calculated again for the mean values without four-phonon scattering and with one isotope of each element, but is held at 0.09 W/(m K).", "By the fitted force constants, the lowest optical mode at Γ is 66 cm⁻¹, with 67% of its kinetic energy on Se and 31% on Ba; and the lowest mode of the waves that double the cell, at q = (1/2, 1/2, 0), is 41 cm⁻¹, with 57% of its kinetic energy on Ba and 40% on Se. A mode can be low because its atoms are heavy, so these shares needn't show which atom is held most loosely.", "A separate calculation of its harmonic spectrum, by frozen waves, found no imaginary mode at its own wavevectors."]}, "run_times": {"this_property": ["Drawing of randomly displaced supercells: 1 s on 4 vCPUs (Intel Xeon).", "r²SCAN+rVV10 single point, 112 runs: from 6 s (32 atoms, 12 k-points) to 28 s (40 atoms, 9 k-points) on 16 vCPUs, summing to 28 min.", "r²SCAN+rVV10 single point, 32 runs (24 atoms): from 16 s (9 k-points) to 33 s (12 k-points) on 4 vCPUs (Intel Xeon), summing to 13 min.", "r²SCAN DFPT permittivity and Born charges with their ground state (8 atoms, 72 k-points, further k-points of its own for the field's response): 41 s on 4 vCPUs (Intel Xeon).", "phono3py and FourPhonon, phonon Boltzmann transport with three-phonon scattering and randomly sampled four-phonon processes, after a fit of force constants to given forces (8 atoms, 1,458 three-phonon q-points): 3.8 min on 16 vCPUs (AMD EPYC).", "Together these used 9.2 vCPU-hours."]}}